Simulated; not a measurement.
{"formula": "Ca2B2O5", "space_group": "P2_1/c", "property": "refractive index and optical absorption", "method": {"name": "r²SCAN by independent particles, moved to HSE06's gap, without excitons, local fields, phonons or spin–orbit coupling", "program": "dft", "known_error": "In our tests on 54 crystals with direct gaps over 1.2 eV, it missed the refractive index measured below the gap by 3% on average, while Abbe numbers were about a quarter too high, and absorption near the edge was often only half the measured."}, "notes": ["The onsets share the error of HSE06's gap. In our tests on 19 crystals other than halides to which it gave over 6 eV, HSE06 missed the measured gap, mostly an edge of absorption, by 0.65 eV on average, and was usually too narrow.", "The remaining notes are on the crystal's structure and ground state.", "The gap in r²SCAN is typically 20 to 30% too narrow, by our tests."], "structure": {"cell": {"a": 3.543, "b": 6.344, "c": 19.254, "beta": 92.43}, "sites": [["Ca", "4e", 0.2136, 0.0535, 0.2893], ["Ca", "4e", 0.2517, 0.1905, 0.562], ["B", "4e", 0.3231, 0.7496, 0.0824], ["B", "4e", 0.3368, 0.5362, 0.3436], ["O", "4e", 0.2123, 0.7369, 0.3521], ["O", "4e", 0.259, 0.6919, 0.0152], ["O", "4e", 0.2659, 0.6117, 0.1349], ["O", "4e", 0.2982, 0.0733, 0.7831], ["O", "4e", 0.4684, 0.5464, 0.5962]], "relaxed_in": "r²SCAN", "starting_structure": "a measured one from the Crystallography Open Database"}, "values": {"refractive_index_at_long_wavelengths": 1.64, "electronic_permittivity": 2.7, "refractive_index_at_589_nm": 1.66, "refractive_index_at_589_nm_by_polarisation": {"at 13° from a": 1.62, "along b": 1.67, "at 16° from c": 1.68}, "birefringence_at_long_wavelengths": 0.057, "birefringence_at_589_nm": 0.06, "abbe_number": 66, "onset_of_direct_absorption_at_1_per_μm_eV": 7.21, "onset_above_band_gap_eV": 0.68, "onset_of_direct_absorption_at_10_per_μm_eV": 8.12, "direct_absorption_at_589_nm_per_μm": 0, "efficiency_of_an_ideal_solar_cell_0.5_μm_thick_by_direct_absorption_percent": 0.0}, "ground_state": {"method": "r²SCAN", "program": "dft", "energy_above_hull_meV_per_atom": 0, "magnetic_order": "none"}, "notes_on_the_results": {"notes": ["Every transition is moved up by 1.16 eV, which makes the least direct gap 6.65 eV, as in HSE06. The band gap in HSE06 is 6.52 eV, and without phonons nothing is absorbed between the two.", "The transition across r²SCAN's least direct gap, at Γ, is weak: its Kane energy 2|p|²/m is 0.18 eV, as a mean over polarisations. That is summed over the 2 transitions within about 0.03 eV of the lowest. The first transition at that point whose mean Kane energy is 1 eV or more lies 0.62 eV higher.", "Direct absorption that is under 1 per μm, but can still matter in a thick piece, begins at the least direct gap of 6.65 eV.", "Some polarisation reaches 1 per μm at 7.16 eV, and at 7.49 eV all of them do, a spread of 0.34 eV. The first polarisation lies at 13° from c and the last at 34° from a, 67° apart.", "Up to 14 eV, the mean ε₂, smoothed, has peaks of 3.5 at 9.5 eV and 3.5 at 11.0 eV."]}, "run_times": {"this_property": ["HSE06 single point with band energies (36 atoms, 18 k-points, bands at 7 k-points): 41 s on 16 vCPUs (AMD EPYC).", "r²SCAN single point with independent-particle optics, 2 runs (36 atoms, 36 k-points): 13 s (1 k-point for the optics, 104 empty bands) and 3.6 min (138 empty bands) on 16 vCPUs (AMD EPYC).", "Together these used 73 vCPU-minutes."]}}